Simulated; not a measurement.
{"material": "amorphous In₆₄Sn₃₆ oxide", "nominal_atomic_percent": {"In": 23.88, "O": 62.69, "Sn": 13.43}, "how_its_cells_were_made": "The learned potential PET-MAD-S 1.6 cooled 6 melts of about 100 atoms (starting temperature 3600 to 4000 K) at 80 to 89 K/ps, with its pressure corrected to DFT's, to 45% of their starting temperature, and then to 300 K in a few ps. VASP, in r²SCAN+rVV10 without spin, then relaxed each glass's atoms and volume at 0 K. Springs kept the hot anions from pairing. So fast a quench leaves more disorder than a real glass has, and the composition may really crystallise or unmix.", "cell": "Number 3 of 6. One cell's values scatter about the glass's.", "atoms_in_the_cell": {"In": 24, "O": 62, "Sn": 13}, "structure": {"method": "A learned potential's quench, last relaxed in r²SCAN+rVV10 by our DFT code.", "cubic_cell_side_angstrom": 10.952, "positions_angstrom": {"In": [[7.24, 1.38, 9.16], [5.65, 6.26, 5.57], [4.44, 9.36, 5.04], [4.6, 6.03, 10.62], [9.28, 2.21, 1.13], [7.94, 3.61, 3.77], [1.72, 0.65, 4.44], [3.77, 3.27, 9.15], [9.49, 0.99, 4.89], [2.9, 7.87, 1.72], [10.2, 7.38, 2.75], [6.69, 7.89, 2.15], [5.9, 2.9, 1.08], [0.84, 9.75, 6.81], [0.02, 1.1, 9.08], [8.04, 8.58, 4.99], [3.05, 7.44, 8.01], [1.46, 5.58, 10.0], [4.05, 0.1, 2.06], [1.16, 3.57, 6.66], [3.74, 3.37, 4.02], [10.55, 8.23, 9.99], [4.02, 1.15, 6.99], [9.57, 4.27, 8.67]], "O": [[6.02, 5.37, 7.48], [5.79, 7.35, 9.42], [1.41, 7.58, 9.26], [2.73, 10.43, 6.0], [8.29, 6.68, 1.82], [9.61, 0.15, 0.82], [10.13, 8.56, 7.3], [2.07, 9.5, 0.69], [8.44, 1.34, 2.99], [6.07, 10.94, 2.87], [1.14, 0.9, 10.88], [6.13, 7.88, 4.26], [9.88, 3.2, 4.52], [9.07, 0.3, 8.79], [2.35, 3.95, 2.52], [10.63, 8.63, 1.15], [0.17, 2.56, 2.01], [7.56, 2.07, 5.38], [3.07, 1.08, 8.86], [3.88, 1.18, 4.0], [5.53, 2.25, 8.21], [8.02, 2.99, 8.05], [7.01, 9.36, 0.62], [10.42, 5.29, 2.33], [3.84, 9.13, 8.94], [7.91, 3.85, 1.66], [7.22, 8.04, 6.93], [4.97, 7.62, 1.04], [9.83, 3.53, 10.62], [3.96, 7.54, 6.05], [8.53, 8.23, 9.34], [1.49, 7.4, 3.24], [9.68, 7.27, 4.8], [5.2, 4.08, 10.53], [3.65, 9.25, 3.16], [2.0, 3.56, 10.33], [1.43, 7.65, 6.32], [1.68, 2.77, 4.76], [6.58, 10.34, 8.73], [10.93, 10.58, 3.59], [2.0, 0.72, 2.31], [3.39, 5.58, 8.87], [8.45, 10.36, 5.94], [2.74, 6.18, 0.61], [0.5, 5.3, 7.8], [5.82, 2.98, 3.16], [3.97, 2.02, 1.06], [0.88, 10.14, 8.89], [5.5, 10.89, 5.91], [3.04, 3.1, 7.21], [7.91, 5.32, 9.9], [0.25, 0.65, 6.09], [5.04, 2.74, 5.67], [8.32, 9.14, 2.98], [7.24, 1.43, 0.35], [10.46, 6.16, 10.49], [10.8, 2.73, 7.96], [7.07, 4.79, 5.18], [8.91, 5.79, 7.32], [3.93, 5.43, 4.51], [0.87, 5.29, 5.12], [4.47, 10.54, 0.06]], "Sn": [[7.83, 10.73, 1.8], [0.44, 10.49, 1.6], [2.37, 6.64, 4.82], [9.05, 5.25, 0.64], [6.59, 3.5, 6.79], [8.32, 9.62, 7.84], [2.0, 2.5, 1.07], [0.48, 3.96, 3.46], [10.54, 6.66, 6.55], [5.63, 9.22, 10.1], [2.66, 10.45, 9.96], [5.93, 1.28, 4.44], [7.42, 6.63, 8.46]]}}, "density": {"method": "The volume that VASP's r²SCAN+rVV10 gave after the learned potential's quench.", "known_error": "It was 4% from the measured density (root mean square) in 45 oxide glasses and dense films.", "g_per_cm3": 6.69}, "thermal_conductivity": {"method": "Calculated by the harmonic theory of Allen and Feldman, in r²SCAN+rVV10 without spin, by our plane-wave PAW DFT code. That relaxed the cell's atoms again at its volume, to 0.003 eV/Å, and found its force constants by perturbation theory, at 500 eV and Γ. They were interpolated to 4×4×4 wavevectors, with the long-ranged forces of the Born charges. A mode's diffusivity sums its couplings to the others by the heat flux, and we gave that sum's delta function a Gaussian's standard deviation of 1.1 meV, which is four spacings of the lower half of the modes. The modes have Bose–Einstein statistics, and the structure is frozen at every temperature. Anharmonicity, the long free paths of sound waves, any electrons' heat and a film's interfaces are left out.", "known_error": "It usually reads low, and it failed its check on films. For about 55 bulk oxide glasses at room temperature, it gave a median 0.8 of the measured value, and 0.65 to 1.1 for eight in ten. About a quarter of those were measured as diffusivities, which we multiplied by our own heat capacities. For 19 oxide and nitride films the median was 0.8 too, but that range was 0.5 to 1.6, and it predicted the changes between one laboratory's films no better than assuming none. In–Zn and In–Ga–Zn oxides read 0.45 to 0.75, and no oxide of Hf or Zr could be checked. Other temperatures are nearly unchecked, and the cold values can be much lower still, as Si₃N₄'s was at 100 K.", "at_300_k_w_per_m_k": 0.77, "along_x_y_and_z_at_300_k_w_per_m_k": [0.758, 0.791, 0.762], "by_temperature_w_per_m_k": {"100 K": 0.428, "150 K": 0.562, "200 K": 0.658, "250 K": 0.724, "300 K": 0.77, "400 K": 0.827, "500 K": 0.857, "600 K": 0.875}}, "dielectric_response": {"method": "Perturbation theory in r²SCAN+rVV10 by our DFT code, on a shifted 2×2×2 mesh, with the ions' part from the harmonic modes at Γ. One soft mode can dominate that part in a cell.", "known_error": "These weren't themselves checked against measurements. In 356 oxide cells both constants were a median 2% above those of a method in VASP, whose static constant erred by about 25% against measured oxides. That one was 1.6 to 1.8 times too high for five of nine films with much La or Zr, and only 0.4 to 0.6 of the four highest measured constants, those of Nb₂O₅, SrTa₂O₆, LaLuO₃ and a bismuth borate.", "electronic_dielectric_constant": 4.4, "static_dielectric_constant": 15.0, "mean_born_charges_e": {"In": 3.27, "O": -2.12, "Sn": 4.04}}, "run_times": ["r²SCAN+rVV10 relaxation, perturbation theory with a field and Allen–Feldman sums in our DFT code (99 atoms): 635 s on 16 vCPUs (AMD EPYC)."]}